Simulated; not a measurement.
{"formula": "BaGeO3", "space_group": "C2/c", "property": "infrared spectrum", "method": {"name": "r²SCAN, from the harmonic vibrations at Γ and the Born charges", "program": "dft", "known_error": "In our tests of r²SCAN on 200 measured infrared and Raman lines of 41 crystals, half of the frequencies were within 1.6% and nine in ten within 7%, soft ones worst, but no intensity was compared with a measurement."}, "notes": ["By symmetry, the optical modes are 20Ag + 22Bg, seen in Raman spectra alone; and 22Au + 23Bu, seen in infrared spectra alone.", "Only a few kinds of bond are examined in naming a mode's motion, so it may also stretch others.", "The lines are at their harmonic, transverse frequencies. Stability away from Γ wasn't calculated. Intensities are areas, averaged over directions and for a mole of the formula as it's written. A relative one has the largest as 100, and is null where symmetry forbids the line. Brackets give the direction of the field that is absorbed. Only the main shares of the kinetic energy are given.", "The remaining notes are on the crystal's structure and ground state.", "The gap in r²SCAN is typically 20 to 30% too narrow, by our tests."], "structure": {"cell": {"a": 13.221, "b": 7.651, "c": 11.681, "beta": 111.69}, "sites": [["Ba", "4c", 0.25, 0.25, 0], ["Ba", "8f", 0.0869, 0.2404, 0.4993], ["Ge", "4e", 0, 0.8319, 0.25], ["Ge", "8f", 0.1243, 0.4577, 0.2468], ["O", "4e", 0, 0.3635, 0.25], ["O", "8f", 0.0479, 0.069, 0.8919], ["O", "8f", 0.1093, 0.3078, 0.7484], ["O", "8f", 0.1253, 0.409, 0.1037], ["O", "8f", 0.2212, 0.4085, 0.3885]], "relaxed_in": "r²SCAN", "starting_structure": "a calculated one from the Alexandria database"}, "values": {"infrared_active_lines": 45, "strongest_line_cm-1": 794, "its_intensity_km_per_mol": 612, "total_intensity_km_per_mol": 2607, "highest_polar_longitudinal_frequency_cm-1": 869, "lines": [{"frequency_cm-1": 64, "symmetry": "Au (∥ b)", "relative_intensity": 0, "raman_active": false, "kinetic_energy": "Ba 91%"}, {"frequency_cm-1": 66, "symmetry": "Bu (⊥ b)", "relative_intensity": 0, "raman_active": false, "kinetic_energy": "Ba 93%"}, {"frequency_cm-1": 89, "symmetry": "Bu (⊥ b)", "relative_intensity": 0, "raman_active": false, "kinetic_energy": "Ba 86%"}, {"frequency_cm-1": 89, "symmetry": "Bg", "relative_intensity": null, "raman_active": true, "kinetic_energy": "Ba 74%"}, {"frequency_cm-1": 89, "symmetry": "Ag", "relative_intensity": null, "raman_active": true, "kinetic_energy": "Ba 42%, Ge 40%, O 18%"}, {"frequency_cm-1": 91, "symmetry": "Au (∥ b)", "relative_intensity": 0, "raman_active": false, "kinetic_energy": "Ba 89%"}, {"frequency_cm-1": 91, "symmetry": "Ag", "relative_intensity": null, "raman_active": true, "kinetic_energy": "Ba 81%"}, {"frequency_cm-1": 92, "symmetry": "Bg", "relative_intensity": null, "raman_active": true, "kinetic_energy": "Ba 46%, Ge 37%, O 17%"}, {"frequency_cm-1": 95, "symmetry": "Au (∥ b)", "relative_intensity": 2, "raman_active": false, "kinetic_energy": "Ba 81%"}, {"frequency_cm-1": 96, "symmetry": "Bu (⊥ b)", "relative_intensity": 0, "raman_active": false, "kinetic_energy": "Ba 66%, Ge 22%"}, {"frequency_cm-1": 97, "symmetry": "Bg", "relative_intensity": null, "raman_active": true, "kinetic_energy": "Ba 52%, Ge 30%, O 18%"}, {"frequency_cm-1": 98, "symmetry": "Ag", "relative_intensity": null, "raman_active": true, "kinetic_energy": "Ba 87%"}, {"frequency_cm-1": 99, "symmetry": "Bu (⊥ b)", "relative_intensity": 0, "raman_active": false, "kinetic_energy": "Ba 48%, Ge 28%, O 24%"}, {"frequency_cm-1": 99, "symmetry": "Bg", "relative_intensity": null, "raman_active": true, "kinetic_energy": "Ba 35%, Ge 35%, O 30%", "motion": "turns Ge₃O₉ groups"}, {"frequency_cm-1": 100, "symmetry": "Au (∥ b)", "relative_intensity": 1, "raman_active": false, "kinetic_energy": "Ba 86%"}, {"frequency_cm-1": 101, "symmetry": "Bu (⊥ b)", "relative_intensity": 2, "raman_active": false, "kinetic_energy": "Ba 54%, Ge 28%, O 18%"}, {"frequency_cm-1": 120, "symmetry": "Ag", "relative_intensity": null, "raman_active": true, "kinetic_energy": "Ba 67%, Ge 19%"}, {"frequency_cm-1": 122, "symmetry": "Bg", "relative_intensity": null, "raman_active": true, "kinetic_energy": "Ba 70%, Ge 18%"}, {"frequency_cm-1": 124, "symmetry": "Au (∥ b)", "relative_intensity": 10, "raman_active": false, "kinetic_energy": "Ba 68%, Ge 17%"}, {"frequency_cm-1": 126, "symmetry": "Bu (⊥ b)", "relative_intensity": 10, "raman_active": false, "kinetic_energy": "Ba 70%, Ge 17%"}, {"frequency_cm-1": 130, "symmetry": "Au (∥ b)", "relative_intensity": 0, "raman_active": false, "kinetic_energy": "O 53%, Ge 29%, Ba 18%", "motion": "turns Ge₃O₉ groups"}, {"frequency_cm-1": 134, "symmetry": "Bu (⊥ b)", "relative_intensity": 0, "raman_active": false, "kinetic_energy": "O 57%, Ge 28%, Ba 15%", "motion": "turns Ge₃O₉ groups"}, {"frequency_cm-1": 139, "symmetry": "Ag", "relative_intensity": null, "raman_active": true, "kinetic_energy": "O 54%, Ge 36%", "motion": "turns Ge₃O₉ groups"}, {"frequency_cm-1": 141, "symmetry": "Bg", "relative_intensity": null, "raman_active": true, "kinetic_energy": "O 53%, Ge 40%", "motion": "turns Ge₃O₉ groups"}, {"frequency_cm-1": 143, "symmetry": "Au (∥ b)", "relative_intensity": 0, "raman_active": false, "kinetic_energy": "Ba 88%"}, {"frequency_cm-1": 145, "symmetry": "Bg", "relative_intensity": null, "raman_active": true, "kinetic_energy": "Ge 51%, O 48%", "motion": "shifts Ge₃O₉ groups"}, {"frequency_cm-1": 146, "symmetry": "Au (∥ b)", "relative_intensity": 0, "raman_active": false, "kinetic_energy": "O 82%, Ba 15%", "motion": "bends Ge₃O₉ groups"}, {"frequency_cm-1": 151, "symmetry": "Bg", "relative_intensity": null, "raman_active": true, "kinetic_energy": "O 82%", "motion": "bends Ge₃O₉ groups"}, {"frequency_cm-1": 155, "symmetry": "Bu (⊥ b)", "relative_intensity": 9, "raman_active": false, "kinetic_energy": "O 67%, Ba 21%"}, {"frequency_cm-1": 162, "symmetry": "Bu (⊥ b)", "relative_intensity": 5, "raman_active": false, "kinetic_energy": "O 75%", "motion": "bends Ge₃O₉ groups"}, {"frequency_cm-1": 163, "symmetry": "Ag", "relative_intensity": null, "raman_active": true, "kinetic_energy": "O 90%", "motion": "bends Ge₃O₉ groups"}, {"frequency_cm-1": 171, "symmetry": "Bu (⊥ b)", "relative_intensity": 9, "raman_active": false, "kinetic_energy": "O 73%, Ba 16%", "motion": "bends Ge₃O₉ groups"}, {"frequency_cm-1": 183, "symmetry": "Bg", "relative_intensity": null, "raman_active": true, "kinetic_energy": "O 94%", "motion": "bends Ge₃O₉ groups"}, {"frequency_cm-1": 187, "symmetry": "Bu (⊥ b)", "relative_intensity": 0, "raman_active": false, "kinetic_energy": "O 48%, Ge 46%", "motion": "bends Ge₃O₉ groups"}, {"frequency_cm-1": 190, "symmetry": "Au (∥ b)", "relative_intensity": 0, "raman_active": false, "kinetic_energy": "Ge 56%, O 41%", "motion": "bends Ge₃O₉ groups"}, {"frequency_cm-1": 190, "symmetry": "Ag", "relative_intensity": null, "raman_active": true, "kinetic_energy": "O 47%, Ge 46%", "motion": "bends Ge₃O₉ groups"}, {"frequency_cm-1": 192, "symmetry": "Bg", "relative_intensity": null, "raman_active": true, "kinetic_energy": "Ge 56%, O 40%", "motion": "bends Ge₃O₉ groups"}, {"frequency_cm-1": 240, "symmetry": "Au (∥ b)", "relative_intensity": 0, "raman_active": false, "kinetic_energy": "O 61%, Ge 38%", "motion": "bends Ge₃O₉ groups"}, {"frequency_cm-1": 241, "symmetry": "Ag", "relative_intensity": null, "raman_active": true, "kinetic_energy": "O 61%, Ge 38%", "motion": "bends Ge₃O₉ groups"}, {"frequency_cm-1": 247, "symmetry": "Au (∥ b)", "relative_intensity": 0, "raman_active": false, "kinetic_energy": "O 98%", "motion": "bends Ge₃O₉ groups"}, {"frequency_cm-1": 247, "symmetry": "Ag", "relative_intensity": null, "raman_active": true, "kinetic_energy": "O 99%", "motion": "bends Ge₃O₉ groups"}, {"frequency_cm-1": 258, "symmetry": "Bu (⊥ b)", "relative_intensity": 0, "raman_active": false, "kinetic_energy": "O 72%, Ge 25%", "motion": "bends Ge₃O₉ groups"}, {"frequency_cm-1": 259, "symmetry": "Au (∥ b)", "relative_intensity": 0, "raman_active": false, "kinetic_energy": "O 75%, Ge 23%", "motion": "bends Ge₃O₉ groups"}, {"frequency_cm-1": 263, "symmetry": "Bu (⊥ b)", "relative_intensity": 16, "raman_active": false, "kinetic_energy": "O 91%", "motion": "bends Ge₃O₉ groups"}, {"frequency_cm-1": 267, "symmetry": "Ag", "relative_intensity": null, "raman_active": true, "kinetic_energy": "O 95%", "motion": "bends Ge₃O₉ groups"}, {"frequency_cm-1": 267, "symmetry": "Au (∥ b)", "relative_intensity": 24, "raman_active": false, "kinetic_energy": "O 85%", "motion": "bends Ge₃O₉ groups"}, {"frequency_cm-1": 275, "symmetry": "Bg", "relative_intensity": null, "raman_active": true, "kinetic_energy": "O 84%, Ge 15%", "motion": "bends Ge₃O₉ groups"}, {"frequency_cm-1": 277, "symmetry": "Ag", "relative_intensity": null, "raman_active": true, "kinetic_energy": "O 79%, Ge 20%", "motion": "bends Ge₃O₉ groups"}, {"frequency_cm-1": 279, "symmetry": "Bg", "relative_intensity": null, "raman_active": true, "kinetic_energy": "O 88%", "motion": "bends Ge₃O₉ groups"}, {"frequency_cm-1": 295, "symmetry": "Bu (⊥ b)", "relative_intensity": 25, "raman_active": false, "kinetic_energy": "O 84%, Ge 15%", "motion": "bends Ge₃O₉ groups"}, {"frequency_cm-1": 300, "symmetry": "Bg", "relative_intensity": null, "raman_active": true, "kinetic_energy": "O 64%, Ge 35%", "motion": "bends Ge₃O₉ groups"}, {"frequency_cm-1": 300, "symmetry": "Bu (⊥ b)", "relative_intensity": 0, "raman_active": false, "kinetic_energy": "O 64%, Ge 36%", "motion": "bends Ge₃O₉ groups"}, {"frequency_cm-1": 304, "symmetry": "Ag", "relative_intensity": null, "raman_active": true, "kinetic_energy": "O 86%", "motion": "bends Ge₃O₉ groups"}, {"frequency_cm-1": 308, "symmetry": "Au (∥ b)", "relative_intensity": 16, "raman_active": false, "kinetic_energy": "O 91%", "motion": "bends Ge₃O₉ groups"}, {"frequency_cm-1": 310, "symmetry": "Bg", "relative_intensity": null, "raman_active": true, "kinetic_energy": "O 90%", "motion": "bends Ge₃O₉ groups"}, {"frequency_cm-1": 345, "symmetry": "Au (∥ b)", "relative_intensity": 0, "raman_active": false, "kinetic_energy": "Ge 51%, O 49%", "motion": "bends Ge₃O₉ groups"}, {"frequency_cm-1": 345, "symmetry": "Ag", "relative_intensity": null, "raman_active": true, "kinetic_energy": "Ge 51%, O 48%", "motion": "bends Ge₃O₉ groups"}, {"frequency_cm-1": 351, "symmetry": "Au (∥ b)", "relative_intensity": 1, "raman_active": false, "kinetic_energy": "O 86%", "motion": "bends Ge₃O₉ groups"}, {"frequency_cm-1": 352, "symmetry": "Bg", "relative_intensity": null, "raman_active": true, "kinetic_energy": "O 86%", "motion": "bends Ge₃O₉ groups"}, {"frequency_cm-1": 369, "symmetry": "Ag", "relative_intensity": null, "raman_active": true, "kinetic_energy": "O 87%", "motion": "bends Ge₃O₉ groups"}, {"frequency_cm-1": 369, "symmetry": "Bu (⊥ b)", "relative_intensity": 0, "raman_active": false, "kinetic_energy": "O 87%", "motion": "bends Ge₃O₉ groups"}, {"frequency_cm-1": 379, "symmetry": "Bu (⊥ b)", "relative_intensity": 27, "raman_active": false, "kinetic_energy": "O 79%, Ge 21%", "motion": "bends Ge₃O₉ groups"}, {"frequency_cm-1": 415, "symmetry": "Bg", "relative_intensity": null, "raman_active": true, "kinetic_energy": "O 91%", "motion": "bends Ge₃O₉ groups"}, {"frequency_cm-1": 459, "symmetry": "Au (∥ b)", "relative_intensity": 0, "raman_active": false, "kinetic_energy": "O 98%", "motion": "stretches Ge–O symmetrically"}, {"frequency_cm-1": 462, "symmetry": "Ag", "relative_intensity": null, "raman_active": true, "kinetic_energy": "O 98%", "motion": "stretches Ge–O symmetrically"}, {"frequency_cm-1": 476, "symmetry": "Ag", "relative_intensity": null, "raman_active": true, "kinetic_energy": "O 57%, Ge 42%", "motion": "stretches Ge–O"}, {"frequency_cm-1": 478, "symmetry": "Bu (⊥ b)", "relative_intensity": 18, "raman_active": false, "kinetic_energy": "O 57%, Ge 42%", "motion": "stretches Ge–O"}, {"frequency_cm-1": 481, "symmetry": "Au (∥ b)", "relative_intensity": 18, "raman_active": false, "kinetic_energy": "O 59%, Ge 41%", "motion": "stretches Ge–O"}, {"frequency_cm-1": 484, "symmetry": "Bg", "relative_intensity": null, "raman_active": true, "kinetic_energy": "O 59%, Ge 41%", "motion": "stretches Ge–O"}, {"frequency_cm-1": 722, "symmetry": "Bu (⊥ b)", "relative_intensity": 56, "raman_active": false, "kinetic_energy": "O 88%", "motion": "stretches Ge–O"}, {"frequency_cm-1": 724, "symmetry": "Bg", "relative_intensity": null, "raman_active": true, "kinetic_energy": "O 88%", "motion": "stretches Ge–O"}, {"frequency_cm-1": 726, "symmetry": "Ag", "relative_intensity": null, "raman_active": true, "kinetic_energy": "O 88%", "motion": "stretches Ge–O"}, {"frequency_cm-1": 728, "symmetry": "Au (∥ b)", "relative_intensity": 57, "raman_active": false, "kinetic_energy": "O 88%", "motion": "stretches Ge–O"}, {"frequency_cm-1": 742, "symmetry": "Bu (⊥ b)", "relative_intensity": 0, "raman_active": false, "kinetic_energy": "O 93%", "motion": "stretches Ge–O antisymmetrically"}, {"frequency_cm-1": 742, "symmetry": "Bg", "relative_intensity": null, "raman_active": true, "kinetic_energy": "O 93%", "motion": "stretches Ge–O antisymmetrically"}, {"frequency_cm-1": 794, "symmetry": "Bu (⊥ b)", "relative_intensity": 100, "raman_active": false, "kinetic_energy": "O 76%, Ge 24%", "motion": "stretches Ge–O antisymmetrically"}, {"frequency_cm-1": 794, "symmetry": "Ag", "relative_intensity": null, "raman_active": true, "kinetic_energy": "O 93%", "motion": "stretches Ge–O symmetrically"}, {"frequency_cm-1": 795, "symmetry": "Au (∥ b)", "relative_intensity": 0, "raman_active": false, "kinetic_energy": "O 92%", "motion": "stretches Ge–O symmetrically"}, {"frequency_cm-1": 803, "symmetry": "Au (∥ b)", "relative_intensity": 0, "raman_active": false, "kinetic_energy": "O 78%, Ge 22%", "motion": "stretches Ge–O antisymmetrically"}, {"frequency_cm-1": 805, "symmetry": "Ag", "relative_intensity": null, "raman_active": true, "kinetic_energy": "O 78%, Ge 22%", "motion": "stretches Ge–O antisymmetrically"}, {"frequency_cm-1": 806, "symmetry": "Bg", "relative_intensity": null, "raman_active": true, "kinetic_energy": "O 77%, Ge 23%", "motion": "stretches Ge–O antisymmetrically"}, {"frequency_cm-1": 807, "symmetry": "Bu (⊥ b)", "relative_intensity": 2, "raman_active": false, "kinetic_energy": "O 77%, Ge 23%", "motion": "stretches Ge–O antisymmetrically"}, {"frequency_cm-1": 827, "symmetry": "Bu (⊥ b)", "relative_intensity": 6, "raman_active": false, "kinetic_energy": "O 98%", "motion": "stretches Ge–O"}, {"frequency_cm-1": 828, "symmetry": "Bg", "relative_intensity": null, "raman_active": true, "kinetic_energy": "O 98%", "motion": "stretches Ge–O"}, {"frequency_cm-1": 830, "symmetry": "Ag", "relative_intensity": null, "raman_active": true, "kinetic_energy": "O 98%", "motion": "stretches Ge–O"}, {"frequency_cm-1": 831, "symmetry": "Au (∥ b)", "relative_intensity": 5, "raman_active": false, "kinetic_energy": "O 98%", "motion": "stretches Ge–O"}, {"frequency_cm-1": 869, "symmetry": "Bg", "relative_intensity": null, "raman_active": true, "kinetic_energy": "O 76%, Ge 24%", "motion": "stretches Ge–O antisymmetrically"}]}, "ground_state": {"method": "r²SCAN", "program": "dft", "energy_above_hull_meV_per_atom": 0, "magnetic_order": "none"}, "notes_on_the_results": {"notes": ["The Born charges, as means over directions and each element's atoms, are 2.63 for Ba, 2.99 for Ge and −1.87 for O. A line's dipole needn't follow from the mean Born charges, since their principal values run from −2.79 to −1.25 for O."]}, "run_times": {"this_property": ["r²SCAN DFPT Γ-point phonons, permittivity and Born charges with their ground state (30 atoms, 18 k-points, further k-points of its own for the field's response): 1.8 min on 16 vCPUs (AMD EPYC)."]}}